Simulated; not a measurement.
{"formula": "ScSe2", "space_group": "C2/m", "property": "effective masses", "method": {"name": "r²SCAN without spin–orbit coupling or phonons, as the bare bands' conductivity masses, averaged over each edge's carriers at 300 K", "program": "The DFT code and BoltzTraP2 26.3.1", "known_error": "In our tests against HSE06 with spin–orbit coupling, r²SCAN's mean masses were 8% off for the electrons of 12 semiconductors and 13% off for the holes of nine, which were mostly too light."}, "notes": ["A carrier's mass is the harmonic mean over directions.", "The distance to the next band is the least at one k-point, among the states within 0.1 eV of the edge.", "Coordinates of k are in the reciprocal axes of the conventional cell.", "The remaining notes are on the crystal's structure and ground state.", "The gap in r²SCAN is typically 20 to 30% too narrow, by our tests."], "caution": "Some of these results are doubtful; see the notes after them.", "values": {"electron_mass_mₑ": 0.82, "electron_masses_by_direction_mₑ": {"at 8° from a": 0.44, "along b": 1.3, "at 8° from the normal to the ab plane": 1.6}, "electron_density_of_states_mass_mₑ": 1.6, "effective_density_of_conduction_states_at_300_K_per_cm3": 5.1e+19, "conduction_bottom_at": "near k = (0.93, 0, 0.17)", "distance_to_the_next_conduction_band_eV": 0.28, "hole_mass_mₑ": 0.92, "hole_masses_by_direction_mₑ": {"at 5° from [10−1]": 0.5, "along b": 1.3, "at 7° from [101]": 2.1}, "hole_density_of_states_mass_mₑ": 3.0, "effective_density_of_valence_states_at_300_K_per_cm3": 1.3e+20, "valence_top_at": "near k = (0.83, 0.07, 0.27)", "distance_to_the_next_valence_band_eV": 0.06}, "structure": {"cell": {"a": 9.176, "b": 4.151, "c": 7.324, "beta": 95.02}, "sites": [["Sc", "4i", 0.1823, 0, 0.2171], ["Se", "4i", 0.1299, 0, 0.8503], ["Se", "4i", 0.3815, 0, 0.548]], "relaxed_in": "r²SCAN", "starting_structure": "a calculated one from the Alexandria database"}, "ground_state": {"method": "r²SCAN", "program": "dft", "energy_above_hull_meV_per_atom": 98, "magnetic_order": "none"}, "notes_on_the_results": {"notes": ["HSE06 puts the valence top at zone-boundary point k = (1, 0, −0.5), so the holes' masses may differ from these.", "The remaining notes are on the crystal's structure and ground state.", "Another structure of this formula, one from Alexandria in space group C2/m too but with its atoms arranged differently, lies 40 meV per atom below the crystal."]}, "run_times": {"this_property": ["r²SCAN single point with band energies, 4 runs (6 atoms, 72 k-points): from 7 s (bands at 2 k-points) to 18 s (bands at 265 k-points) on 4 vCPUs (AMD EPYC), summing to 47 s.", "r²SCAN single point with band energies, 2 runs (6 atoms, 72 k-points, bands at 320 k-points): 7 to 10 s each on 16 vCPUs (AMD EPYC).", "BoltzTraP2, band interpolation and Boltzmann transport (6 atoms, 5 bands, 581 irreducible k-points): 12 s on 4 vCPUs (AMD EPYC).", "Together these used 8.5 vCPU-minutes."]}}